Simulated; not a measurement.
{"formula": "LiRhP2O7", "space_group": "P2_1", "property": "spin–orbit splittings at the band edges", "method": {"name": "r²SCAN with spin–orbit coupling", "program": "dft", "known_error": "In our tests on 11 semiconductors with no atom heavier than tellurium, r²SCAN's split-off energies were typically 5% under the measured ones (in Carrier and Wei, arXiv:cond-mat/0403409), while its gaps are usually too narrow, and its spin splittings have had only one test against measurement (Sakano et al., arXiv:1205.3005)."}, "notes": ["The bands, and so the gap, were made self-consistent with spin–orbit coupling, with no atom moved.", "Coordinates of k are in the reciprocal axes of the conventional cell.", "The remaining notes are on the crystal's structure and ground state.", "In our tests on compounds of Rh, Ir, Pd, Pt or Au with oxygen or a halogen, the gap in r²SCAN was typically 30 to 50% narrower than HSE06's, which may itself be too wide."], "caution": "Some of these results are doubtful; see the notes after them.", "values": {"r²SCAN_gap_without_the_coupling_eV": 1.94, "r²SCAN_gap_with_the_coupling_eV": 1.93, "valence_top_at": "near k = (0.5, 0.08, −0.5)", "conduction_bottom_at": "near k = (0.26, 0, 0.24)", "valence_spin_splitting_meV": 11, "valence_spin_splitting_coefficient_α_eV_Å": 0.08, "conduction_spin_splitting_meV": 12}, "structure": {"cell": {"a": 4.786, "b": 8.089, "c": 6.989, "beta": 108.57}, "sites": [["Li", "2a", 0.18, 0, 0.1803], ["Rh", "2a", 0.2141, 0.6356, 0.2237], ["P", "2a", 0.2076, 0.9205, 0.5865], ["P", "2a", 0.4029, 0.3157, 0.024], ["O", "2a", 0.0692, 0.449, 0.3571], ["O", "2a", 0.1306, 0.8328, 0.384], ["O", "2a", 0.1965, 0.1678, 0.9823], ["O", "2a", 0.2423, 0.4811, 0.0033], ["O", "2a", 0.3807, 0.0786, 0.5851], ["O", "2a", 0.3894, 0.8219, 0.1011], ["O", "2a", 0.4106, 0.7897, 0.7448]], "relaxed_in": "r²SCAN", "starting_structure": "a guess, made by putting other elements into another crystal's structure, and relaxing or resizing it with learned potentials"}, "ground_state": {"method": "r²SCAN", "program": "dft", "energy_above_hull_meV_per_atom": 0, "magnetic_order": "none"}, "notes_on_the_results": {"notes": ["r²SCAN's gap with the coupling, 1.93 eV, is well under HSE06's with spin–orbit coupling, 3.57, which can make the spin splittings many times too large.", "Without the coupling, neither edge is a threefold level that lies clear of the other bands, so no split-off energy is given.", "Spins at the valence edge: the band's two branches lie 11 meV apart. The edge lies 0.065 Å⁻¹ from the zone-boundary point k = (0.5, 0, −0.5), where time reversal makes them meet, and 3.1 meV higher than the band there. Near that point they part by 2αk, with a linear coefficient α of 0.08 eV Å along [0 1 0], under 0.05 roughly along [3 0 2], and next to nothing at right angles to both. The spins turn the opposite way to k as k goes round the point, in Dresselhaus's pattern. Their component along any one axis makes up at most 75% of their squared length, with each direction of k weighted by its splitting squared. Rashba's pattern makes up 0% of the spins' squared length, with the same weights.", "Spins at the conduction edge: the band's two branches lie 12 meV apart, with their spins roughly along [3 0 1]. The edge is a valley away from the k-points at which time reversal makes them meet, so it has no linear coefficient. Of such points the band comes nearest to the edge at the zone-boundary point k = (0.5, 0, 0), 143 meV higher, near which its branches part by 2αk, with α of 0.06 eV Å roughly along [3 0 −1] and under 0.05 across it."]}, "run_times": {"this_property": ["r²SCAN+SOC single point with band energies (22 atoms, 40 k-points, with a search for the band edges over many further k-points): 1.7 min on 16 vCPUs (Intel Xeon)."]}}